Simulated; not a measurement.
{"formula": "EuPb2Bi", "space_group": "P4/mmm", "property": "electric field gradients and quadrupole couplings", "method": {"name": "r²SCAN+rVV10", "program": "dft", "known_error": "In our tests on 74 crystals, none a known magnet or with a U, 83 quadrupole couplings lay typically 10% from the measured ones, but small ones can be far off, and in four salts with nearly degenerate d orbitals Fe's Mössbauer splittings were mostly 1.6 to 3 times too large."}, "notes": ["The gradients are for atoms at rest. Vzz is the tensor's principal value of largest size. A coupling is the size of eQVzz/h, for the isotope's tabulated quadrupole moment Q (Stone, IAEA, INDC(NDS)-0833, 2021, and for Bi arXiv:2503.19488). The gradients are calculated with harder PAW data than usual, which can change the gradients at elements other than Bi by about a tenth.", "Spin–orbit coupling is left out, which can move the gradients at and beside Eu, Pb and Bi. In our tests it moved some heavy elements' by next to nothing, and Bi's in Bi₂Se₃ by over half.", "We haven't compared a gradient at Eu with measurement, so the known error doesn't cover it.", "The gradients are those of the magnetic state, whose order, uneven filling of the orbitals or slight distortion can give a site a gradient or an asymmetry that the structure's symmetry forbids. Where it makes a site's atoms differ, the largest is given. An NQR line leaves out the hyperfine field of that order, which would split it.", "The remaining notes are on the crystal's structure and ground state.", "r²SCAN puts Eu's filled 4f levels too high, which narrows the gap of a compound of divalent Eu or closes it, and its volume can be 5% too small."], "caution": "Some of these results are doubtful; see the notes after them.", "values": {"sites": {"Eu": {"Vzz_1e21_V_per_m2": 3.44, "asymmetry": 0.0, "isotope": "151Eu", "quadrupole_coupling_size_MHz": 75.1, "highest_NQR_line_MHz": 22.5}, "Pb": {"Vzz_1e21_V_per_m2": 33.2, "asymmetry": 0.62}, "Bi": {"Vzz_1e21_V_per_m2": 60.2, "asymmetry": 0.0, "Vzz_axis": "along c", "isotope": "209Bi", "quadrupole_coupling_size_MHz": 614, "highest_NQR_line_MHz": 102}}}, "structure": {"cell": {"a": 4.835, "c": 5.107}, "sites": [["Eu", "1a", 0, 0, 0], ["Pb", "2e", 0, 0.5, 0.5], ["Bi", "1c", 0.5, 0.5, 0]], "relaxed_in": "r²SCAN+rVV10", "starting_structure": "a calculated one from the Alexandria database"}, "ground_state": {"method": "r²SCAN+rVV10", "program": "dft", "energy_above_hull_meV_per_atom": 12, "magnetic_order": "antiferromagnetic"}, "notes_on_the_results": {"notes": ["By Löwdin's projections, Bi's p orbital along the axis of Vzz holds 0.92 electrons, and the two across it 1.15 each on average. These counts move charge from anions to cations, so they compare only between sites with like neighbours, and to about 0.03 electron. In our tests such counts followed large changes of a gradient, but not always those of about 10%.", "At Eu and Pb, a coarser mesh of k-points may change the gradient by up to a quarter, or by 0.04 × 10²¹ V/m² where it is small.", "The remaining notes are on the crystal's structure and ground state.", "r²SCAN+rVV10 can choose the wrong magnetic order in a metal."]}, "run_times": {"this_property": ["r²SCAN+rVV10 single point with electric field gradients, 2 runs (8 atoms, spin-polarised, 800 eV cutoff): 2.9 min (784 k-points) and 3.0 min (1,690 k-points) on 16 vCPUs (Intel Xeon).", "r²SCAN+rVV10 single point (8 atoms, 384 k-points, spin-polarised): 23 s on 16 vCPUs (Intel Xeon).", "Together these used 1.7 vCPU-hours."]}}